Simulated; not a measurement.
{"formula": "AuAl2", "space_group": "Fm-3m", "property": "surface energy and work function", "of": {"face": "(1 0 0)", "terminations": ["2 Al, with Au at 1.50 Å beneath it as cut", "Au, with 2 Al at 1.50 Å beneath it as cut"]}, "method": {"name": "r²SCAN on a slab", "program": "dft", "known_error": "In our r²SCAN tests, work functions were 0.2 eV too low on average and up to 0.7 (37 faces of 16 crystals), and five elements' mean surface energies within 21% of measurement; compounds' are untested."}, "notes": ["The surface stress is rough: in our test on one face of a metal, it went from 0.8 to 1.9 N/m with the mesh and the thickness.", "The cut breaks 22.1 Au–Al (2.60 Å) and 11.1 Al–Al (3.01 Å) bonds per nm², for the two new faces together.", "The slab's two sides differ, so its energy and stress are their means, and any pair of numbers is in the order of the terminations.", "The slab is bare and stoichiometric. A learned potential (PET-OMat) chose its cut and starting positions, from which r²SCAN relaxed it, with its middle held. A reconstruction may have been missed, and no other thickness was tried.", "The values leave out spin–orbit coupling."], "values": {"mean_surface_energy_J_per_m2": 1.64, "work_function_eV": [3.74, 4.32], "mean_tensile_surface_stress_averaged_over_directions_N_per_m": 0.2, "outer_atoms_move_out_from_slab_middle_A": [{"Al": -0.2}, {"Au": -0.17}]}, "structure": {"cell": {"a": 6.01}, "sites": [["Au", "4a", 0, 0, 0], ["Al", "8c", 0.25, 0.25, 0.25]], "relaxed_in": "r²SCAN", "starting_structure": "a measured one from the Crystallography Open Database", "slab": {"atoms": 30, "thickness_A": 15.0, "surface_cell": {"a": 6.01, "b": 6.01, "gamma": 90.0}}}, "ground_state": {"method": "r²SCAN", "program": "dft", "energy_above_hull_meV_per_atom": 0, "magnetic_order": "none"}, "notes_on_the_results": {"notes": ["Relaxing forms new Al–Al bonds of 2.78 Å in place of severed ones, and doubles the face's cell.", "Another cut of this face gives 1.58 J/m²."]}, "run_times": {"this_property": ["The learned potential PET-OMat, screening and relaxations of candidate slabs, 3 runs (at most 112 atoms): from 25 s (1 face) to 97 s (7 faces) on 16 vCPUs, summing to 2.5 min.", "r²SCAN relaxation in a fixed cell, 5 runs (cell with vacuum): from 24 s (15 atoms, 81 k-points, 4 steps) to 3.0 min (42 atoms, 27 k-points, 4 steps) on 16 vCPUs, summing to 6.1 min.", "r²SCAN single point, 4 runs: from 14 s (3 atoms, 3,211 k-points) to 29 s (6 atoms, 1,782 k-points) on 4 vCPUs (AMD EPYC), summing to 83 s.", "r²SCAN single point, 5 runs: from 13 s (21 atoms, 117 k-points, cell with vacuum) to 36 s (30 atoms, 81 k-points, cell with vacuum) on 16 vCPUs, summing to 2.0 min.", "Together these used 2.9 vCPU-hours.", "These runs were for 5 cuts of its faces together."]}}